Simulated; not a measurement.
{"formula": "Na4Ce3SnS8", "space_group": "R-3m", "property": "electric field gradients and quadrupole couplings", "method": {"name": "r²SCAN", "program": "dft", "known_error": "In our tests on 74 crystals, none a known magnet or with a U, 83 quadrupole couplings lay typically 10% from the measured ones, but small ones can be far off, and in four salts with nearly degenerate d orbitals Fe's Mössbauer splittings were mostly 1.6 to 3 times too large."}, "notes": ["The gradients are for atoms at rest. Vzz is the tensor's principal value of largest size. A coupling is the size of eQVzz/h, for the isotope's tabulated quadrupole moment Q (Stone, IAEA, INDC(NDS)-0833, 2021). A site's number counts its element's sites in the structure's order.", "Spin–orbit coupling is left out, which can move the gradients at and beside Ce and Sn. In our tests it moved some heavy elements' by next to nothing, and Bi's in Bi₂Se₃ by over half.", "The remaining notes are on the crystal's structure and ground state.", "r²SCAN leaves the 4f electron of trivalent Ce at the Fermi level, which can make an insulator a metal. A partly filled 4f shell has several states in r²SCAN, and a calculation can end in one that is up to 0.1 eV per atom above the lowest.", "r²SCAN can give a metal moments that are too large, or that the real one lacks, and can choose the wrong order."], "caution": "Some of these results are doubtful; see the notes after them.", "structure": {"cell": {"a": 8.278, "c": 19.681}, "sites": [["Na", "3a", 0, 0, 0], ["Na", "9e", 0.5, 0, 0], ["Ce", "9d", 0.5, 0, 0.5], ["Sn", "3b", 0, 0, 0.5], ["S", "6c", 0, 0, 0.2451], ["S", "18h", 0.1625, 0.8375, 0.0896]], "relaxed_in": "r²SCAN", "starting_structure": "a calculated one from the Alexandria database"}, "values": {"sites": {"Na1": {"Vzz_1e21_V_per_m2": -0.13, "asymmetry": 0.0, "Vzz_axis": "along c", "isotope": "23Na", "quadrupole_coupling_size_MHz": 0.337, "highest_NQR_line_MHz": 0.169}, "Na2": {"Vzz_1e21_V_per_m2": 0.06, "asymmetry": 0.13, "isotope": "23Na", "quadrupole_coupling_size_MHz": 0.15, "highest_NQR_line_MHz": 0.075}, "Ce": {"Vzz_1e21_V_per_m2": null}, "Sn": {"Vzz_1e21_V_per_m2": 0.35, "asymmetry": 0.18}, "S1": {"Vzz_1e21_V_per_m2": -0.23, "asymmetry": 0.05, "isotope": "33S", "quadrupole_coupling_size_MHz": 0.379, "highest_NQR_line_MHz": 0.19}, "S2": {"Vzz_1e21_V_per_m2": 3.41, "asymmetry": 0.03, "isotope": "33S", "quadrupole_coupling_size_MHz": 5.72, "highest_NQR_line_MHz": 2.86}}}, "ground_state": {"method": "r²SCAN", "program": "dft", "energy_above_hull_meV_per_atom": 17, "magnetic_order": "ferrimagnetic", "kind_of_order_is_decided_in_this_method": false}, "notes_on_the_results": {"notes": ["In 10²¹ V/m², Vzz comes out as +6.02 (asymmetry 0.12) at Ce. That isn't given as a value, since the f shell may be partly filled, and this calculation can't be relied on for which of its orbitals are filled.", "At Sn, S1 and S2, a coarser mesh of k-points may change the gradient by up to a quarter, or by 0.04 × 10²¹ V/m² where it is small.", "The gradients are those of the magnetic state, whose order, uneven filling of the orbitals or slight distortion can give a site a gradient or an asymmetry that the structure's symmetry forbids. Where it makes a site's atoms differ, the largest is given. Vzz runs from +0.056 to +0.060 at Na2. An NQR line leaves out the hyperfine field of that order, which would split it.", "The remaining notes are on the crystal's structure and ground state.", "The magnetic order is undecided, since the lowest states are too close to rank with confidence.", "The magnetic order is in doubt, since the runs that ranked the orders may have filled the orbitals differently.", "The ground state's Fermi level lies less than 0.1 eV below a gap of about 0.7 eV, with 1 hole between them for every 16 atoms."]}, "run_times": {"this_property": ["r²SCAN single point with electric field gradients, 2 runs (16 atoms, spin-polarised): 6.3 min (6×6×6 k-mesh) and 11 min (8×8×8 k-mesh) on 16 vCPUs (Intel Xeon)."]}}